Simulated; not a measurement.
{"subject": "A step of wet etching: the Sn–O bond of Sn(OH)₃–OSi(OH)₃, attacked in water by HCl, with 3 further water molecules", "context": "The cluster is a free molecule that stands for one site of a silicate of Sn, with no lattice to hold it. A metal starts with at most four neighbours here, fewer than it has in many solids, and so may react far more easily than its film. Its levels include its uptake of water, which is taken to be fast, so they aren't like for like with a nonmetal's. It can take up only the case's own few waters, which it shares with any second metal, so it may still have too few. The etchant is met in hydrochloric acid and the SC-2 clean. Clusters and etchants are crossed systematically, so this needn't be a workable etch, and one step's rate isn't a film's etch rate.", "cluster_smiles": "O[Si](O)(O)[O:2][Sn:1]([OH])([OH])[OH]", "etchant_smiles": "[ClH:3]", "numbered_atoms": "1 is the centre, 2 leaves it, and 3 or an atom like it attacks. Protons on N, O, S and halogens are free to move, so the names are of the starting forms.", "total_charge": 0, "method": {"search": "A learned potential (OrbMol-v2), with a correction for the solvent that we fitted to DFT, searched at random for the complexes, intermediates and saddles, with protons passing directly or by way of the other molecules. It kept only paths on which the named etchant breaks the named bond, though a water may bind the centre too, and which leave the cluster's other bonds whole. So an attack by another of the molecules, on another bond or on a capping group may be faster. It also left out structures with a further bridge to a metal, which can be much lower. Most of that search ran on a quicker network that we taught to copy the potential, which then refined the lowest. A second search tried more of the waters on each metal, and other ways of sharing them and their protons, at the minima and saddles of the likelier paths, and a third did so again at those that then seemed to decide the barrier. DFT converged those that seemed clearly lower, and ωB97M-V chose among them. B3LYP-D4 binds each of a metal's ligands about 10 kJ/mol more weakly than ωB97M-V. That, and its liking for H₃O⁺, were then allowed for in choosing those forms, the paths and the side wells. All structures are closed shells, so no path by way of radicals, or of the solid's own electrons and holes, was searched.", "structures_and_vibrations": "B3LYP-D4 in PySCF, in a C-PCM continuum of water with SMD's radii (but at least 2 Å for metals), then converged the lowest candidates, followed each saddle downhill to both its ends by relaxations in short steps, and gave the vibrations, by differences of its forces. Its basis is def2-SVP on H to F, and def2-TZVP on heavier atoms without the main groups' f functions, with diffuse functions on N, chalcogens and halogens. Every structure, vibration and energy here is from DFT or beyond. ", "energies": "Final energies are single points by PySCF, in the def2-TZVPD basis with density fitting, in SMD's continuum of water at 25 °C, with SMD18's radii for Br and I and at least 2 Å for each metal. Elements past Kr have def2's scalar-relativistic core potentials, and there is no other relativity, no spin–orbit coupling and no counterpoise correction. The second continuum is C-PCM, with 1.2 times the van der Waals radii (1.32 Å for H, and at least 2.4 Å for metals) and no surface tensions. The values in a vacuum are on the same structures. There most ions with two or more negative charges don't bind their last electrons, which only the basis holds in. CCSD(T) is a composite estimate of its basis limit in a vacuum, with ωB97M-V's solvation energy added: Hartree–Fock in quadruple zeta, MP2's correlation extrapolated from triple and quadruple zeta (both by PySCF), and Psi4's DLPNO-CCSD(T) less its local MP2 in triple zeta, with its normal cut-offs, but for a tight one on pairs and looser ones on triples. The bases are jun-cc-pV(n+d)Z for H, B to F and Al to Cl, cc-pwCVnZ for the d block, and aug-cc-pwCVnZ less its highest diffuse shell for the heavier p block, with core potentials from Cu on. The d block's outer cores and the heavier p block's d shells are correlated, and other cores are frozen. On 14 small reactions of ours, the local approximation was 0.014 eV (0.6% of their mean size) from canonical CCSD(T) on average, and at most 0.04 eV (3%), and bound every complex a little too weakly.", "charges_and_bond_orders": "Charges, Wiberg's bond orders (both in intrinsic atomic orbitals) and frontier levels are ωB97M-V's in SMD. Atoms are numbered by their lines in that point's own structure, and angles are in degrees.", "free_energies": "A free energy adds to each method's energy the zero-point and thermal terms of a rigid rotor and harmonic oscillator, with Grimme's free-rotor entropy for soft modes, at 1 mol/L. Each state is the lowest arrangement that was found for it, with no symmetry number or entropy of conformers, so values are for one bond. Changes of conformer and of hydrogen bonds, the moves of protons away from an intermediate's centre or within the reactants' and products' complexes, and a metal's uptake of water are all taken to be fast.", "barriers_and_rates": "The barrier is the largest rise in free energy along the path, from the separate reactants, their complex, or any intermediate that is reached before that rise's top. B3LYP-D4, with estimated thermal terms, judges which minima off the path are so reached. But where such a minimum seemed deep enough to raise the barrier, and its way in lay within about 30 kJ/mol of that top, ωB97M-V at 25 °C settles it for all methods. Every method's barrier is along the path that is lowest by ωB97M-V, which needn't be its own lowest. Rates are Eyring's, with no tunnelling or recrossing. The continuum is that of pure water at 25 °C at every temperature, which is a rough stand-in for a hot or concentrated bath, and its own entropy is counted in the energy. Bringing molecules together costs a gas's entropy here, so a barrier from the separate reactants probably grows too fast with temperature, by roughly 15 kJ/mol in 100 K, and these rates give no reliable activation energy."}, "known_errors": "These calculations missed their check against measurements, in every method. On 31 measured rates of molecules in water, ωB97M-V's barriers are 13 kJ/mol (17%) off on average, which is over a hundredfold in rate. It orders 49 of 53 clearly different pairs of molecules' rates rightly, but its differences are about as far off as the measured ones are large. Against 19 etch rates of Si, Ge and their compounds, each taken as one site's barrier, it's 27 kJ/mol (30%) off, and orders only 16 of 21 clear pairs rightly, so it doesn't predict selectivities. Its 22 activation energies are 30 kJ/mol (51%) too low on average. No molecule tested an oxidation, fluoride's attack on Si, or any bond of Si or Ge but Si–O, and nothing tested HfO₂, ZrO₂, a low-k film or any III–V compound but AlN. For metals, ωB97M-V's barriers are 15 kJ/mol (29%) too low on average for eight exchanges on dissolved Al and Ga. Against nine etch rates of metals' oxides they are 44 (54%) too low, and order only 8 of 14 clear pairs rightly. In our own tests, three new searches in place of the one, with an earlier and less thorough way of following them up, moved 102 barriers by 4 kJ/mol (6%) on average, 13 of them by over 10, and by at most 26. Converging and vibrating the structures again in a triple-zeta basis on every atom moved 21 smaller cases' barriers by 1.2 kJ/mol (1.4%) on average, and by at most 4. The forces leave out the grid's response. Adding it, on a finer grid, moved 34 structures' free energies by 0.3 kJ/mol on average (0.4% of a typical barrier), and by at most 3.", "separate_reactants": {"about": "The zero of every level is the cluster alone at 1 mol/L, and the etchant together with its waters at 1 mol/L, each in the continuum. That leaves out the coming together of Cl⁻ and H₃O⁺ from a dilute bath, whose free energy is +22 kJ/mol by ωB97M-V at 1 mol/L, from three waters round each. Its metal has taken up no more water there, so the other levels include any that it then binds.", "cluster": {"centre": "Sn6", "centre's_charge": 2.06, "centre's_neighbours": [{"atoms": "Sn6–O5", "group": "O(Si), which leaves", "length_ang": 1.978, "bond_order": 0.63, "charge": -1.03, "hydrogen_bonds_accepted": 0}, {"atoms": "Sn6–O7", "group": "OH", "length_ang": 1.991, "bond_order": 0.67, "charge": -0.89, "hydrogen_bonds_accepted": 1, "angle_from_the_leaving_atom": 98}, {"atoms": "Sn6–O8", "group": "OH", "length_ang": 1.969, "bond_order": 0.74, "charge": -0.9, "hydrogen_bonds_accepted": 0, "angle_from_the_leaving_atom": 113}, {"atoms": "Sn6–O9", "group": "OH", "length_ang": 1.967, "bond_order": 0.74, "charge": -0.9, "hydrogen_bonds_accepted": 0, "angle_from_the_leaving_atom": 111}], "highest_filled_eV": -11.236, "lowest_empty_eV": -0.272}, "etchant_with_its_waters": {"molecules": "Cl⁻ + H₃O⁺ + 2 H₂O", "highest_filled_eV": -9.665}}, "mechanism": "binding first: the metal takes a new group, beside its waters or in place of one, and the bond breaks afterwards", "lowest_path_found": [{"point": "the reactants' complex", "molecules": "SiSnH₁₁O₉⁺ + Cl⁻ + H₂O", "free_energy_at_25_C_kJ_per_mol": {"ωB97M-V": -68.2, "PBE0-D3(BJ)": -56.3, "r²SCAN-D4": -68.6, "LC-ωPBE-D3(BJ)": -64.4, "ωB97M-V in C-PCM": -77.1}, "energy_without_thermal_terms_by_ωB97M-V_kJ_per_mol": -135.6, "centre": "Sn6", "centre's_charge": 2.0, "centre's_neighbours": [{"atoms": "Sn6–O5", "group": "O(Si), which leaves", "length_ang": 2.005, "bond_order": 0.56, "charge": -1.04, "hydrogen_bonds_accepted": 0}, {"atoms": "Sn6–O7", "group": "OH₂", "length_ang": 2.213, "bond_order": 0.33, "charge": -0.71, "hydrogen_bonds_accepted": 0, "angle_from_the_leaving_atom": 89}, {"atoms": "Sn6–O8", "group": "OH", "length_ang": 2.008, "bond_order": 0.64, "charge": -0.95, "hydrogen_bonds_accepted": 0, "angle_from_the_leaving_atom": 97}, {"atoms": "Sn6–O9", "group": "OH₂", "length_ang": 2.205, "bond_order": 0.33, "charge": -0.71, "hydrogen_bonds_accepted": 0, "angle_from_the_leaving_atom": 86}, {"atoms": "Sn6–O12", "group": "OH₂", "length_ang": 2.16, "bond_order": 0.37, "charge": -0.72, "hydrogen_bonds_accepted": 0, "angle_from_the_leaving_atom": 86}, {"atoms": "Sn6–O13", "group": "OH", "length_ang": 2.003, "bond_order": 0.64, "charge": -0.94, "hydrogen_bonds_accepted": 0, "angle_from_the_leaving_atom": 167}]}, {"point": "saddle 1", "what": "Between the two ends of its descents, Sn6–Cl10 forms.", "unstable_mode_per_cm": "69i", "that_mode_mostly_changes": ["Sn6–Cl10"], "free_energy_at_25_C_kJ_per_mol": {"ωB97M-V": -33.3, "PBE0-D3(BJ)": -25.7, "r²SCAN-D4": -33.2, "LC-ωPBE-D3(BJ)": -27.6, "ωB97M-V in C-PCM": -39.2}, "energy_without_thermal_terms_by_ωB97M-V_kJ_per_mol": -108.5, "centre": "Sn6", "centre's_charge": 1.98, "centre's_neighbours": [{"atoms": "Sn6–O5", "group": "O(Si), which leaves", "length_ang": 1.962, "bond_order": 0.63, "charge": -1.02, "hydrogen_bonds_accepted": 0}, {"atoms": "Sn6–O7", "group": "OH₂", "length_ang": 2.202, "bond_order": 0.35, "charge": -0.71, "hydrogen_bonds_accepted": 0, "angle_from_the_leaving_atom": 86}, {"atoms": "Sn6–O8", "group": "OH", "length_ang": 1.98, "bond_order": 0.7, "charge": -0.92, "hydrogen_bonds_accepted": 0, "angle_from_the_leaving_atom": 144}, {"atoms": "Sn6–O9", "group": "OH₂", "length_ang": 2.159, "bond_order": 0.38, "charge": -0.72, "hydrogen_bonds_accepted": 0, "angle_from_the_leaving_atom": 89}, {"atoms": "Sn6–Cl10", "group": "Cl", "length_ang": 3.406, "bond_order": 0.11, "charge": -0.71, "hydrogen_bonds_accepted": 3, "angle_from_the_leaving_atom": 80}, {"atoms": "Sn6–O13", "group": "OH", "length_ang": 1.979, "bond_order": 0.69, "charge": -0.93, "hydrogen_bonds_accepted": 0, "angle_from_the_leaving_atom": 108}]}, {"point": "intermediate 1", "what": "an intermediate with the bond whole, and a new group other than water on the metal", "molecules": "SiSnH₉O₈Cl + 2 H₂O", "free_energy_at_25_C_kJ_per_mol": {"ωB97M-V": -89.1, "PBE0-D3(BJ)": -76.9, "r²SCAN-D4": -88.2, "LC-ωPBE-D3(BJ)": -83.4, "ωB97M-V in C-PCM": -102.6}, "energy_without_thermal_terms_by_ωB97M-V_kJ_per_mol": -158.2, "centre": "Sn6", "centre's_charge": 1.84, "centre's_neighbours": [{"atoms": "Sn6–O5", "group": "O(Si), which leaves", "length_ang": 2.025, "bond_order": 0.53, "charge": -1.05, "hydrogen_bonds_accepted": 0}, {"atoms": "Sn6–O7", "group": "OH₂", "length_ang": 2.207, "bond_order": 0.33, "charge": -0.72, "hydrogen_bonds_accepted": 0, "angle_from_the_leaving_atom": 82}, {"atoms": "Sn6–O8", "group": "OH", "length_ang": 2.048, "bond_order": 0.55, "charge": -0.92, "hydrogen_bonds_accepted": 1, "angle_from_the_leaving_atom": 91}, {"atoms": "Sn6–O9", "group": "OH", "length_ang": 2.023, "bond_order": 0.61, "charge": -0.95, "hydrogen_bonds_accepted": 0, "angle_from_the_leaving_atom": 164}, {"atoms": "Sn6–Cl10", "group": "Cl", "length_ang": 2.44, "bond_order": 0.65, "charge": -0.52, "hydrogen_bonds_accepted": 0, "angle_from_the_leaving_atom": 95}, {"atoms": "Sn6–O12", "group": "OH₂", "length_ang": 2.212, "bond_order": 0.32, "charge": -0.72, "hydrogen_bonds_accepted": 0, "angle_from_the_leaving_atom": 86}]}, {"point": "saddle 2", "what": "Between the two ends of its descents, H21 moves from O8 to O11 and H22 moves from O11 to O5.", "unstable_mode_per_cm": "567i", "that_mode_mostly_changes": ["O5–H22", "O11–H22"], "free_energy_at_25_C_kJ_per_mol": {"ωB97M-V": -50.7, "PBE0-D3(BJ)": -46.5, "r²SCAN-D4": -61.5, "LC-ωPBE-D3(BJ)": -49.8, "ωB97M-V in C-PCM": -61.0}, "energy_without_thermal_terms_by_ωB97M-V_kJ_per_mol": -113.3, "centre": "Sn6", "centre's_charge": 1.83, "centre's_neighbours": [{"atoms": "Sn6–O5", "group": "O(Si), which leaves", "length_ang": 2.171, "bond_order": 0.37, "charge": -0.95, "hydrogen_bonds_accepted": 1}, {"atoms": "Sn6–O7", "group": "OH", "length_ang": 2.049, "bond_order": 0.55, "charge": -0.9, "hydrogen_bonds_accepted": 1, "angle_from_the_leaving_atom": 87}, {"atoms": "Sn6–O8", "group": "OH", "length_ang": 2.066, "bond_order": 0.53, "charge": -0.88, "hydrogen_bonds_accepted": 1, "angle_from_the_leaving_atom": 85}, {"atoms": "Sn6–O9", "group": "OH", "length_ang": 2.031, "bond_order": 0.6, "charge": -0.96, "hydrogen_bonds_accepted": 0, "angle_from_the_leaving_atom": 173}, {"atoms": "Sn6–Cl10", "group": "Cl", "length_ang": 2.447, "bond_order": 0.64, "charge": -0.53, "hydrogen_bonds_accepted": 0, "angle_from_the_leaving_atom": 90}, {"atoms": "Sn6–O12", "group": "OH₂", "length_ang": 2.209, "bond_order": 0.32, "charge": -0.73, "hydrogen_bonds_accepted": 0, "angle_from_the_leaving_atom": 84}], "other_changing_bonds": [{"atoms": "O5–H22", "length_ang": 1.253, "bond_order": 0.37}, {"atoms": "O8–H21", "length_ang": 1.541, "bond_order": 0.19}, {"atoms": "O11–H21", "length_ang": 1.031, "bond_order": 0.64}, {"atoms": "O11–H22", "length_ang": 1.169, "bond_order": 0.46}]}, {"point": "intermediate 2", "what": "an intermediate with the bond whole, and a new group other than water on the metal", "molecules": "SiSnH₉O₈Cl + 2 H₂O", "free_energy_at_25_C_kJ_per_mol": {"ωB97M-V": -57.7, "PBE0-D3(BJ)": -48.3, "r²SCAN-D4": -60.4, "LC-ωPBE-D3(BJ)": -50.2, "ωB97M-V in C-PCM": -68.6}, "energy_without_thermal_terms_by_ωB97M-V_kJ_per_mol": -133.0, "centre": "Sn6", "centre's_charge": 1.83, "centre's_neighbours": [{"atoms": "Sn6–O5", "group": "OH(Si), which leaves", "length_ang": 2.287, "bond_order": 0.27, "charge": -0.87, "hydrogen_bonds_accepted": 0}, {"atoms": "Sn6–O7", "group": "OH", "length_ang": 2.014, "bond_order": 0.63, "charge": -0.94, "hydrogen_bonds_accepted": 0, "angle_from_the_leaving_atom": 86}, {"atoms": "Sn6–O8", "group": "OH", "length_ang": 2.047, "bond_order": 0.55, "charge": -0.89, "hydrogen_bonds_accepted": 1, "angle_from_the_leaving_atom": 88}, {"atoms": "Sn6–O9", "group": "OH", "length_ang": 2.026, "bond_order": 0.58, "charge": -0.89, "hydrogen_bonds_accepted": 1, "angle_from_the_leaving_atom": 82}, {"atoms": "Sn6–Cl10", "group": "Cl", "length_ang": 2.42, "bond_order": 0.68, "charge": -0.5, "hydrogen_bonds_accepted": 0, "angle_from_the_leaving_atom": 173}, {"atoms": "Sn6–O12", "group": "OH₂", "length_ang": 2.274, "bond_order": 0.3, "charge": -0.71, "hydrogen_bonds_accepted": 0, "angle_from_the_leaving_atom": 85}]}, {"point": "saddle 3", "what": "Between the two ends of its descents, Sn6–O5 breaks.", "unstable_mode_per_cm": "54i", "that_mode_mostly_changes": ["O5–Sn6"], "free_energy_at_25_C_kJ_per_mol": {"ωB97M-V": -37.6, "PBE0-D3(BJ)": -33.2, "r²SCAN-D4": -42.4, "LC-ωPBE-D3(BJ)": -33.3, "ωB97M-V in C-PCM": -44.5}, "energy_without_thermal_terms_by_ωB97M-V_kJ_per_mol": -114.4, "centre": "Sn6", "centre's_charge": 1.84, "centre's_neighbours": [{"atoms": "Sn6–O5", "group": "OH(Si), which leaves", "length_ang": 3.16, "bond_order": 0.05, "charge": -0.9, "hydrogen_bonds_accepted": 1}, {"atoms": "Sn6–O7", "group": "OH", "length_ang": 2.012, "bond_order": 0.62, "charge": -0.88, "hydrogen_bonds_accepted": 1, "angle_from_the_leaving_atom": 72}, {"atoms": "Sn6–O8", "group": "OH", "length_ang": 2.012, "bond_order": 0.62, "charge": -0.88, "hydrogen_bonds_accepted": 1, "angle_from_the_leaving_atom": 78}, {"atoms": "Sn6–O9", "group": "OH", "length_ang": 2.031, "bond_order": 0.59, "charge": -0.9, "hydrogen_bonds_accepted": 1, "angle_from_the_leaving_atom": 82}, {"atoms": "Sn6–Cl10", "group": "Cl", "length_ang": 2.376, "bond_order": 0.75, "charge": -0.45, "hydrogen_bonds_accepted": 0, "angle_from_the_leaving_atom": 173}, {"atoms": "Sn6–O12", "group": "OH₂", "length_ang": 2.191, "bond_order": 0.36, "charge": -0.72, "hydrogen_bonds_accepted": 0, "angle_from_the_leaving_atom": 79}]}, {"point": "the products' complex", "molecules": "SnH₇O₅Cl + SiH₄O₄ + H₂O", "free_energy_at_25_C_kJ_per_mol": {"ωB97M-V": -68.6, "PBE0-D3(BJ)": -59.5, "r²SCAN-D4": -71.7, "LC-ωPBE-D3(BJ)": -62.5, "ωB97M-V in C-PCM": -79.8}, "energy_without_thermal_terms_by_ωB97M-V_kJ_per_mol": -138.4, "centre": "Sn6", "centre's_charge": 1.84, "centre's_neighbours": [{"atoms": "Sn6–O5", "group": "OH(Si), which leaves", "length_ang": 4.107, "bond_order": 0, "charge": -0.95, "hydrogen_bonds_accepted": 0}, {"atoms": "Sn6–O7", "group": "OH₂", "length_ang": 2.224, "bond_order": 0.32, "charge": -0.71, "hydrogen_bonds_accepted": 0}, {"atoms": "Sn6–O8", "group": "OH", "length_ang": 2.06, "bond_order": 0.52, "charge": -0.87, "hydrogen_bonds_accepted": 2}, {"atoms": "Sn6–O9", "group": "OH", "length_ang": 2.029, "bond_order": 0.58, "charge": -0.89, "hydrogen_bonds_accepted": 1}, {"atoms": "Sn6–Cl10", "group": "Cl", "length_ang": 2.453, "bond_order": 0.64, "charge": -0.52, "hydrogen_bonds_accepted": 0}, {"atoms": "Sn6–O12", "group": "OH₂", "length_ang": 2.225, "bond_order": 0.32, "charge": -0.72, "hydrogen_bonds_accepted": 0}, {"atoms": "Sn6–O13", "group": "OH", "length_ang": 2.017, "bond_order": 0.63, "charge": -0.94, "hydrogen_bonds_accepted": 0}]}], "barrier": {"at_25_C_kJ_per_mol": {"ωB97M-V": 51.5, "PBE0-D3(BJ)": 43.6, "r²SCAN-D4": 45.8, "LC-ωPBE-D3(BJ)": 50.1, "ωB97M-V in C-PCM": 58.1}, "range_over_the_methods_kJ_per_mol": 14.5, "that_range_as_percent_of_ωB97M-V's_barrier": 28, "by_ωB97M-V_it_runs": "from intermediate 1 to saddle 3", "its_parts_by_ωB97M-V_kJ_per_mol": {"energy_in_a_vacuum": 29.0, "the_continuum": 14.8, "zero_point_energy": 1.9, "thermal_enthalpy": -4.8, "minus_T_times_entropy": 10.7}, "the_same_rise_by_the_structures'_B3LYP-D4_kJ_per_mol": 45.0}, "rates": [{"celsius": 25, "barrier_by_ωB97M-V_kJ_per_mol": 51.5, "log10_of_the_rate_per_second_with_1_mol_per_L_of_etchant_with_its_parts_together": {"ωB97M-V": 3.8, "PBE0-D3(BJ)": 5.1, "r²SCAN-D4": 4.8, "LC-ωPBE-D3(BJ)": 4.0, "ωB97M-V in C-PCM": 2.6}}, {"celsius": 80, "barrier_by_ωB97M-V_kJ_per_mol": 53.5, "log10_of_the_rate_per_second_with_1_mol_per_L_of_etchant_with_its_parts_together": {"ωB97M-V": 5.0, "PBE0-D3(BJ)": 6.1, "r²SCAN-D4": 5.8, "LC-ωPBE-D3(BJ)": 5.2, "ωB97M-V in C-PCM": 4.0}}], "net_reaction": {"about": "That bond's reaction with the neutral reagent, between separate molecules in the continuum with no explicit water, each at 1 mol/L but for water, which is pure. Against eight measured equilibria, ωB97M-V's net reactions are 28 kJ/mol (109%) too favourable for the four in which HF replaces a borate's OH, and 6 (47%) off on average for the rest.", "smiles": "Cl + O[Si](O)(O)[O][Sn]([OH])([OH])[OH] >> O[Si](O)(O)O + [OH][Sn]([OH])([OH])[Cl]", "free_energy_at_25_C_kJ_per_mol": {"ωB97M-V": -60.1, "PBE0-D3(BJ)": -64.6, "r²SCAN-D4": -61.8, "LC-ωPBE-D3(BJ)": -56.2, "CCSD(T)": -58.1, "ωB97M-V in C-PCM": -55.4}, "energy_without_thermal_terms_by_ωB97M-V_kJ_per_mol": -52.0}, "starts_in_the_search": 12306, "series": ["M(OH)₃–OSi(OH)₃, in which what changes is the element M", "Sn(OH)₃–OSi(OH)₃ with each etchant"], "structures_ang": {"the separate cluster": ["O 0.504 0.751 -1.901", "Si 0.842 1.477 -0.471", "O 2.439 1.799 -0.317", "O 0.208 2.984 -0.417", "O 0.300 0.541 0.753", "Sn -0.671 -1.180 0.846", "O -0.505 -1.707 -1.067", "O -2.489 -0.993 1.578", "O 0.161 -2.402 2.144", "H 0.115 -0.151 -1.858", "H 3.061 1.056 -0.338", "H -0.752 3.082 -0.500", "H -1.252 -2.238 -1.394", "H -3.032 -0.382 1.050", "H 1.071 -2.635 1.892"], "the reactants' complex": ["O -2.070 -0.559 -2.842", "Si -0.659 -0.612 -2.010", "O 0.464 0.384 -2.723", "O -0.241 -2.184 -2.106", "O -0.765 -0.078 -0.498", "Sn 0.011 1.255 0.782", "O 1.033 2.218 -0.928", "O -1.522 2.550 0.727", "O 1.791 -0.046 0.807", "Cl 1.639 -3.002 0.208", "O -0.923 -2.502 1.929", "O -0.825 0.031 2.352", "O 1.127 2.305 2.072", "H -2.474 0.305 -3.009", "H 0.687 0.292 -3.662", "H 0.387 -2.512 -1.416", "H 0.970 1.641 -1.743", "H -2.227 2.221 0.147", "H 1.707 -1.031 0.629", "H 2.363 0.055 1.587", "H -1.696 -2.717 1.385", "H -0.142 -2.740 1.372", "H -0.865 -0.981 2.184", "H -0.428 0.167 3.230", "H 0.681 3.136 2.305", "H 1.977 2.404 -0.779"], "saddle 1": ["O 0.712 0.279 2.354", "Si 0.810 -1.099 1.452", "O 0.361 -2.248 2.525", "O 2.331 -1.420 0.950", "O -0.202 -1.037 0.188", "Sn -1.072 0.057 -1.189", "O 0.547 -0.602 -2.528", "O -1.127 1.856 -2.015", "O -2.589 0.585 0.253", "Cl 1.140 2.312 0.083", "O 2.776 0.063 -1.333", "O -1.947 0.927 2.709", "O -2.410 -1.066 -2.121", "H 0.910 1.087 1.822", "H 0.387 -3.177 2.252", "H 2.625 -0.980 0.119", "H 1.470 -0.395 -2.170", "H -0.454 2.395 -1.550", "H -2.334 0.715 1.242", "H -3.139 1.346 -0.003", "H 2.496 0.936 -0.969", "H 3.613 0.208 -1.801", "H -0.989 0.694 2.746", "H -2.393 0.292 3.292", "H -2.022 -1.517 -2.888", "H 0.501 -0.211 -3.419"], "intermediate 1": ["O -2.786 -1.720 1.464", "Si -1.241 -1.161 1.476", "O -1.296 0.180 2.443", "O -0.261 -2.327 2.078", "O -0.717 -0.641 0.047", "Sn 0.961 -0.910 -1.054", "O -0.086 0.489 -2.401", "O 1.832 -1.974 0.464", "O 2.603 -0.631 -2.203", "Cl 0.093 -2.804 -2.323", "O -1.300 2.476 -1.251", "O 1.728 0.904 -0.046", "O -0.125 2.293 1.219", "H -2.951 -2.590 1.069", "H -1.635 0.118 3.348", "H 0.613 -2.359 1.599", "H 0.511 0.880 -3.061", "H 2.412 -2.678 0.135", "H 2.604 -1.247 -2.952", "H -0.965 2.487 -0.322", "H -0.575 1.262 -1.950", "H -2.254 2.313 -1.179", "H 2.234 1.499 -0.624", "H 1.057 1.471 0.444", "H -0.581 1.632 1.795", "H 0.126 3.038 1.786"], "saddle 2": ["O -1.886 -0.995 2.679", "Si -1.013 -1.303 1.329", "O -2.112 -1.807 0.211", "O 0.155 -2.387 1.639", "O -0.357 0.045 0.675", "Sn 1.609 0.551 -0.094", "O 2.181 -1.359 0.376", "O 0.695 2.243 -0.851", "O 3.389 0.890 -1.011", "Cl 2.178 1.544 2.069", "O -1.629 1.995 0.069", "O 0.841 -0.362 -1.953", "O -1.751 -0.561 -2.229", "H -1.411 -0.829 3.507", "H -2.741 -2.514 0.420", "H 1.031 -2.140 1.209", "H 3.051 -1.370 0.807", "H 1.210 3.039 -0.643", "H 3.412 1.782 -1.392", "H -1.819 2.565 0.833", "H -0.764 2.347 -0.366", "H -1.124 1.009 0.444", "H -2.018 -1.021 -1.401", "H 1.188 -1.257 -2.103", "H -2.149 0.321 -2.165", "H -0.167 -0.424 -2.060"], "intermediate 2": ["O -1.192 -1.237 2.267", "Si -1.589 -1.348 0.698", "O -1.123 -2.701 -0.054", "O -3.214 -1.187 0.683", "O -0.842 -0.084 -0.124", "Sn 0.907 -0.055 -1.598", "O -0.413 0.644 -2.949", "O 0.573 -2.050 -1.907", "O 1.966 -0.433 0.088", "Cl 2.801 0.235 -3.076", "O -0.366 2.120 1.234", "O 1.141 2.118 -0.969", "O 1.060 0.216 2.512", "H -0.336 -0.782 2.486", "H -0.452 -2.580 -0.799", "H -3.692 -1.410 -0.130", "H -1.307 0.626 -2.571", "H 0.166 -2.196 -2.777", "H 2.913 -0.279 -0.055", "H 0.139 1.653 1.942", "H -0.963 2.753 1.660", "H -0.858 0.792 0.366", "H 0.806 2.727 -1.650", "H 0.640 2.337 -0.137", "H 1.727 0.138 3.210", "H 1.509 -0.017 1.651"], "saddle 3": ["O -1.841 -2.136 0.333", "Si -2.157 -0.648 -0.262", "O -1.981 -0.521 -1.881", "O -3.716 -0.389 0.152", "O -1.095 0.443 0.356", "Sn 1.718 -0.675 -0.553", "O 0.685 -0.160 -2.201", "O 1.909 -0.629 1.449", "O 0.739 -2.451 -0.453", "Cl 3.883 -1.239 -1.353", "O -0.047 2.721 -0.645", "O 2.169 1.463 -0.376", "O -0.124 0.549 2.790", "H -0.905 -2.410 0.149", "H -1.038 -0.372 -2.154", "H -4.148 0.425 -0.148", "H 0.896 0.735 -2.515", "H 1.914 -1.540 1.790", "H 0.636 -2.843 -1.336", "H 2.607 1.705 0.458", "H -0.583 1.967 -0.291", "H -0.866 0.462 1.331", "H 1.335 2.056 -0.463", "H -0.192 3.457 -0.031", "H 0.683 0.111 2.415", "H -0.482 -0.080 3.436"], "the products' complex": ["O 1.795 -0.617 -1.956", "Si 0.681 0.280 -2.736", "O 0.771 1.863 -2.246", "O 0.974 0.258 -4.341", "O -0.840 -0.189 -2.416", "Sn -0.184 0.493 1.580", "O -0.052 2.292 0.278", "O -1.289 -0.521 0.168", "O 1.446 -0.279 0.650", "Cl 1.213 1.599 3.266", "O -0.913 -3.090 1.031", "O -0.219 -1.331 2.854", "O -1.893 1.213 2.374", "H 1.721 -0.559 -0.959", "H 1.613 2.331 -2.360", "H 1.118 -0.590 -4.788", "H 0.244 2.163 -0.668", "H -2.236 -0.363 0.306", "H 2.267 0.033 1.062", "H -1.056 -0.331 -1.446", "H -1.088 -2.281 0.489", "H -0.157 -3.528 0.609", "H -0.869 -1.295 3.578", "H -0.457 -2.131 2.286", "H -1.711 1.781 3.140", "H -0.880 2.802 0.244"]}, "run_times": ["search by a learned potential (OrbMol-v2) plus a model of solvation (26 atoms): 891 s on 32 vCPUs (AMD EPYC).", "convergence of saddles, with the descents to their ends, by B3LYP-D4 in C-PCM water, in PySCF, 3 runs (26 atoms): 501 to 1,391 s each on 16 vCPUs (AMD EPYC, Intel Xeon).", "relaxation of the lowest candidates by B3LYP-D4 in C-PCM water, in PySCF, 4 runs (26 atoms): 410 to 728 s each on 16 vCPUs (AMD EPYC, Intel Xeon).", "search by a learned potential (OrbMol-v2) plus a model of solvation, 6 runs (11 to 26 atoms): 124 to 1,336 s each on 16 vCPUs (AMD EPYC, Intel Xeon).", "vibrations by B3LYP-D4 in C-PCM water, in PySCF, 7 runs (26 atoms): 594 to 1,109 s each on 32 vCPUs (AMD EPYC, Intel Xeon).", "def2-TZVPD single points in PySCF, in four functionals in SMD water, and in ωB97M-V also in C-PCM and a vacuum, 7 runs (26 atoms): 644 to 730 s each on 8 vCPUs (AMD EPYC).", "relaxation of the lowest candidates by B3LYP-D4 in C-PCM water, in PySCF (15 atoms): 231 s on 8 vCPUs (AMD EPYC).", "vibrations by B3LYP-D4 in C-PCM water, in PySCF (15 atoms): 227 s on 16 vCPUs (AMD EPYC).", "relaxation of the lowest candidates by B3LYP-D4 in C-PCM water, in PySCF, 4 runs (2 to 11 atoms): 16 to 324 s each on 4 vCPUs (AMD EPYC, Intel Xeon).", "vibrations by B3LYP-D4 in C-PCM water, in PySCF, 4 runs (2 to 11 atoms): 7 to 170 s each on 4 vCPUs (AMD EPYC).", "search by a learned potential (OrbMol-v2) plus a model of solvation, 3 runs (2 to 9 atoms): 9 to 208 s each on 4 vCPUs (AMD EPYC).", "def2-TZVPD single points in PySCF, in four functionals in SMD water, and in ωB97M-V also in C-PCM and a vacuum, 5 runs (2 to 15 atoms): 9 to 347 s each on 4 vCPUs (AMD EPYC, Intel Xeon)."]}